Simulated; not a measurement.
{"formula": "CH5N7O3", "space_group": "C2/c", "property": "orbital make-up of the electronic states", "method": {"name": "r²SCAN+rVV10, with Löwdin's projections of the states", "program": "our DFT code", "known_error": "In our tests on 61 crystals, our DFT code and VASP agreed within 0.05 eV on a centre and 1 point on a share nine times in ten, but another choice of orbitals often changes a share by 10 to 60% of itself, and typically moves a centre by 0.1 eV, or by 0.3 for an early metal's d and 0.7 for a metal's p."}, "notes": ["Our DFT code projects the states on free atoms' orbitals, made orthogonal by Löwdin's method, and our own script averages over energy, so counts and shares are approximate.", "A shell's centre is the mean energy of the middle 80% of its filled states, over all its element's atoms, and its marks are the means around their 10% and 90% points. Its count includes its share of the bonds, so a formally empty shell has one too.", "Energies are from the valence-band top, and states are counted down to −12 eV. A shell may have gaps between its marks, so its centre is a mean and needn't be a level. Weight in a distant band can pull a mark far out, and the centre too.", "The shares of the highest filled and the lowest empty state are means over any states that are degenerate with them. Those within 0.3 eV can differ, since a flatter band nearby can outweigh that state.", "The rest of the states lies in shells that aren't named, such as most elements' outer s, or in no orbital, as between the atoms.", "The remaining notes are on the crystal's structure and ground state.", "In a crystal of molecules, the gap in r²SCAN+rVV10 was typically 35 to 45% narrower than by G₀W₀ in our tests."], "caution": "Some of these results are doubtful; see the notes after them.", "structure": {"cell": {"a": 17.405, "b": 5.068, "c": 14.17, "beta": 110.81}, "sites": [["C", "8f", 0.1288, 0.156, 0.245], ["H", "8f", 0.0408, 0.0519, 0.6336], ["H", "8f", 0.0712, 0.1768, 0.7565], ["H", "8f", 0.1294, 0.4164, 0.1232], ["H", "8f", 0.159, 0.1238, 0.4665], ["H", "8f", 0.2396, 0.0352, 0.9577], ["O", "8f", 0.0368, 0.2264, 0.9806], ["O", "8f", 0.0483, 0.4642, 0.8586], ["O", "8f", 0.13, 0.4696, 0.5134], ["N", "8f", 0.0707, 0.4057, 0.9491], ["N", "8f", 0.0759, 0.035, 0.7084], ["N", "8f", 0.1463, 0.367, 0.1996], ["N", "8f", 0.1792, 0.1813, 0.342], ["N", "8f", 0.18, 0.0167, 0.4194], ["N", "8f", 0.206, 0.5121, 0.2676], ["N", "8f", 0.2252, 0.4048, 0.3534]], "relaxed_in": "r²SCAN+rVV10", "starting_structure": "a measured one from the Crystallography Open Database"}, "values": {"filled_shells": {"C 2p": {"electrons_per_atom": 1.7, "centre_eV": -6.2, "lower_mark_eV": -9.7, "upper_mark_eV": -3.0}, "H 1s": {"electrons_per_atom": 0.5, "centre_eV": -7.83, "lower_mark_eV": -10.6, "upper_mark_eV": -4.4}, "O 2p": {"electrons_per_atom": 4.5, "centre_eV": -3.03, "lower_mark_eV": -8.2, "upper_mark_eV": -0.5}, "N 2p": {"electrons_per_atom": 3.1, "centre_eV": -5.36, "lower_mark_eV": -9.6, "upper_mark_eV": -0.9}}, "shares_within_0.3_eV_of_the_valence_band_top_percent": {"O 2p": 74, "N 2p": 24, "H 1s": 1, "the rest": 1}, "shares_within_0.3_eV_of_the_conduction_band_bottom_percent": {"N 2p": 53, "O 2p": 39, "H 1s": 2, "the rest": 5}, "shares_of_the_highest_filled_state_percent": {"O 2p": 55, "N 2p": 42, "C 2p": 1, "H 1s": 1, "the rest": 1}, "shares_of_the_lowest_empty_state_percent": {"N 2p": 46, "O 2p": 43, "H 1s": 2, "C 2p": 1, "the rest": 8}}, "ground_state": {"method": "r²SCAN+rVV10", "program": "our DFT code", "energy_above_hull_meV_per_atom": 483, "magnetic_order": "none"}, "notes_on_the_results": {"notes": ["What a shell has below the lowest energy that is counted, as in the 2s bands of N, O and F, is left out, so its count can be short. That limit may run through a band here, so the marks and centres of H 1s may depend on it.", "The remaining notes are on the crystal's structure and ground state.", "Its volume ends 7% smaller than in the measured structure from which it began. The calculation leaves out thermal and zero-point expansion."]}, "run_times": {"this_property": ["Our DFT code, r²SCAN+rVV10 single point with density of states (64 atoms, 6×6×6 k-mesh, 12×12×12 k-mesh for the density of states): 11 min on 16 vCPUs (Intel Xeon)."]}}